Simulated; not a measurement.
{"conductor": "Ir (fcc)", "boundary": "Σ17 (530)[001] symmetric tilt boundary", "disorientation_deg": 28.1, "series": ["The resistance of grain boundaries in Ir (fcc): symmetric tilt about [001]", "The resistance of the Σ17 (530)[001] symmetric tilt boundary in cubic conductors"], "method": "Landauer transmission at zero bias between two semi-infinite perfect crystals, from plane-wave PAW DFT in our DFT code, in r²SCAN, PBEsol, LAK (the meta-GGA of Lebeda, Aschebrock and Kümmel) and PBEsol+SOC (with spin–orbit coupling), all on one structure. The junction's potential comes from a slab of 144 atoms, with about 15 Å or more of each crystal, k-points that span 38 Å or more, a Gaussian smearing of 0.1 eV and no search for lower electronic states. The program then solved that slab again with Fermi–Dirac occupations at 300 K, on k-points that it chose for an error of 1% in the resistance (90 inequivalent ones in r²SCAN, where the table of runs counts the first run's). Each crystal's potential comes from a bulk run of its own. The plane waves fade out smoothly around 570 eV in r²SCAN, 330 eV in PBEsol, 570 eV in LAK and 330 eV in PBEsol+SOC. The conductance per area, G, is averaged over the electrons' energies at 300 K, with the atoms at rest, and is summed over 213 inequivalent k-points in r²SCAN, which the program refined. With G₁ and G₂ the perfect crystals' ballistic conductances, the specific resistance is 1/G − (1/G₁ + 1/G₂)/2, a formula that takes the arriving electrons' directions to be randomised. 1 fΩ m² is 10⁻¹⁵ Ω m².", "structure_found_by": "The clean boundary is flat, ordered and at 0 K. 612 trials on interatomic potentials, ranked by the learned potential PET-MAD, proposed its forms. r²SCAN relaxed the best in a periodic bicrystal, whose boundaries are about 12 Å apart, and this is the lowest that ended soundly, or the simplest that ties with it. It was then set between two perfect crystals at r²SCAN's lattice, which were held at the offset of that bicrystal's grains, and r²SCAN relaxed the 18 Å between them again, in a slab with about 7 Å or more of each.", "tests": "On 15 ordered grain boundaries in 11 conductors, 25 Å of each crystal in the slab changed the resistance by at most 0.5%. Relaxing a region about 10 Å thicker around each of those boundaries changed its resistance by at most 2%. As a second code, SIESTA with TBtrans repeated 200 of our smaller ordered boundaries in PBEsol, on the same structures and by the same formula. Of those, 95 had a guest, and 183 were drawn at random. It gave no result on 2 more. Our DFT code's whole resistance differed from SIESTA's by a median 1.3%, and by at most 20%.", "lab_check": "This method missed its lab check. As a share of what measured polycrystals show for each boundary crossed, which is itself uncertain by up to twofold, the median resistance of clean coincidence boundaries was about 90% in Al, 20% in Cu and 20% in Ni. Against less certain measurements it was about 50% in Au and 80% in Mo. Aluminium's coherent twin resisted 9 times as much as in its one measurement, in each of two programs. Earlier studies by this method missed too, as real boundaries in bulk metals resisted more than the calculated ones.", "doubts": ["Some of these results are doubtful; see the notes after them."], "results": {"r²SCAN": {"specific_resistance_fOhm_m2": 0.522, "conductance_per_fOhm_m2": 0.9897, "perfect_crystal's_ballistic_conductance_per_fOhm_m2": 2.05, "percent_of_channels_reflected": 51.7, "program's_estimate_of_the_k_sum's_error_in_the_conductance_percent": 0.9}, "PBEsol": {"specific_resistance_fOhm_m2": 0.516, "conductance_per_fOhm_m2": 0.9986, "perfect_crystal's_ballistic_conductance_per_fOhm_m2": 2.06, "percent_of_channels_reflected": 51.5, "program's_estimate_of_the_k_sum's_error_in_the_conductance_percent": 0.8}, "LAK": {"specific_resistance_fOhm_m2": 0.546, "conductance_per_fOhm_m2": 0.9595, "perfect_crystal's_ballistic_conductance_per_fOhm_m2": 2.02, "percent_of_channels_reflected": 52.4, "program's_estimate_of_the_k_sum's_error_in_the_conductance_percent": 0.8}, "PBEsol+SOC": {"specific_resistance_fOhm_m2": 0.551, "conductance_per_fOhm_m2": 0.9406, "perfect_crystal's_ballistic_conductance_per_fOhm_m2": 1.95, "percent_of_channels_reflected": 51.8, "program's_estimate_of_the_k_sum's_error_in_the_conductance_percent": 0.9}}, "range_across_methods_as_percent_of_their_mean": 6.6, "resistivity_that_one_such_boundary_across_a_line_every_10_nm_would_add_uOhm_cm": {"r²SCAN": 5.22, "PBEsol": 5.16, "LAK": 5.46, "PBEsol+SOC": 5.51}, "copper_calculated_likewise": {"boundary": "Σ17 (530)[001] symmetric tilt boundary", "specific_resistance_fOhm_m2": {"r²SCAN": 0.137, "PBEsol": 0.135, "LAK": 0.141}, "this_boundary's_over_that": {"r²SCAN": 3.8, "PBEsol": 3.8, "LAK": 3.9}}, "the_boundary": {"about": "In r²SCAN, for the clean boundary in the periodic bicrystal. A bond joins atoms within 3.28 Å. An atom is disturbed if its neighbours lie, as a root mean square, over a tenth of the shortest bond from their places in either grain.", "lattice_constants_A": [3.845, 3.845, 3.845], "energy_J_m2": 1.942, "excess_volume_A3_per_A2": 0.39, "repeat's_area_A2": 43.1, "the_boundary's_plane_is": "a glide plane", "disturbed_atoms_per_nm2": 32.5, "net_bonds_missing_per_nm2": 18.6, "shortest_distances_A": {"bicrystal": {"Ir–Ir": 2.45}, "bulk": {"Ir–Ir": 2.72}}}, "its_electrons": {"method": "r²SCAN", "percent_reflected_at_0.15_eV_below_the_Fermi_level_at_it_and_0.15_eV_above": [53, 52, 51], "least_and_most_Bader_charge_e": {"between_the_crystals": {"Ir": [-0.04, 0.03]}, "in_the_lower_crystal": {"Ir": 0.0}}}, "structure": {"repeat_in_the_plane_A": [[3.845, 0.0, 0.0], [0.0, 11.2099, 0.0]], "lower_crystal": {"fills_the_heights_below_A": 3.163, "vectors_A": [[-3.845, 0.0, 0.0], [0.0, -11.2099, 0.0], [1.9225, -4.2862, 0.3297]], "atoms_A": [["Ir", 2.884, 4.946, 5.965]]}, "atoms_between_A": [["Ir", 2.884, 5.601, 3.337], ["Ir", 0.961, 1.32, 3.655], ["Ir", 2.884, 8.249, 3.971], ["Ir", 0.961, 3.957, 4.33], ["Ir", 2.884, 10.883, 4.656], ["Ir", 0.961, 6.601, 4.967], ["Ir", 2.884, 2.313, 5.277], ["Ir", 0.961, 9.227, 5.636], ["Ir", 2.884, 4.946, 5.97], ["Ir", 0.961, 0.668, 6.298], ["Ir", 2.884, 7.588, 6.598], ["Ir", 0.961, 3.293, 6.957], ["Ir", 2.884, 10.226, 7.308], ["Ir", 0.961, 5.935, 7.598], ["Ir", 2.884, 1.684, 7.922], ["Ir", 0.961, 8.557, 8.272], ["Ir", 2.884, 4.273, 8.603], ["Ir", 0.961, 0.006, 8.914], ["Ir", 2.884, 6.922, 9.231], ["Ir", 0.961, 2.666, 9.679], ["Ir", 2.884, 9.555, 9.945], ["Ir", 0.961, 5.264, 10.203], ["Ir", 2.884, 0.985, 10.441], ["Ir", 0.961, 7.933, 10.948], ["Ir", 0.961, 10.497, 11.579], ["Ir", 2.884, 6.156, 11.669], ["Ir", 2.884, 3.289, 11.814], ["Ir", 2.884, 8.894, 12.707], ["Ir", 2.884, 0.551, 12.852], ["Ir", 0.961, 4.892, 12.942], ["Ir", 0.961, 2.328, 13.573], ["Ir", 2.884, 6.59, 14.08], ["Ir", 0.961, 10.869, 14.318], ["Ir", 2.884, 3.95, 14.576], ["Ir", 0.961, 8.271, 14.842], ["Ir", 2.884, 1.317, 15.29], ["Ir", 0.961, 5.611, 15.607], ["Ir", 2.884, 9.878, 15.918], ["Ir", 0.961, 2.952, 16.249], ["Ir", 2.884, 7.289, 16.599], ["Ir", 0.961, 0.33, 16.923], ["Ir", 2.884, 4.621, 17.213], ["Ir", 0.961, 8.898, 17.564], ["Ir", 2.884, 1.983, 17.923], ["Ir", 0.961, 6.273, 18.223], ["Ir", 2.884, 10.551, 18.551], ["Ir", 0.961, 3.622, 18.885], ["Ir", 2.884, 7.918, 19.244], ["Ir", 0.961, 0.996, 19.554], ["Ir", 2.884, 5.278, 19.865], ["Ir", 0.961, 9.562, 20.191], ["Ir", 2.884, 2.644, 20.55], ["Ir", 0.961, 6.925, 20.866], ["Ir", 2.884, -0.004, 21.184]], "upper_crystal": {"fills_the_heights_above_A": 21.358, "vectors_A": [[3.845, 0.0, 0.0], [0.0, 11.2099, 0.0], [-1.9225, 4.2862, 0.3297]], "atoms_A": [["Ir", 0.961, 6.264, 18.226]]}}, "notes_on_the_results": {"doubts": ["In the transmission's longer slab r²SCAN leaves a force of 0.11 eV/Å on a relaxed atom."]}, "run_times": ["r²SCAN relaxation between two leads, in our DFT code (96 atoms): 17 s on one H200.", "r²SCAN transmission in our DFT code (144 atoms): 346 s on one H200.", "PBEsol transmission in our DFT code (144 atoms): 206 s on one H200.", "LAK transmission in our DFT code (144 atoms): 368 s on one H200.", "PBEsol+SOC transmission in our DFT code (144 atoms): 4,709 s on one H200."]}